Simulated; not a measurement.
{"step": "CuI* → Cu* + I*", "face": "η₂-CuAl(001)", "about": "Part of a network of reactions for the thermal atomic layer deposition of CuAl on itself. The slab was cut from the crystal at rev-vdW-DF2's lattice (a = 12.064, b = 4.085, c = 6.914 Å), and is 11.3 Å thick, with its lowest 70% of atoms held and Al and Cu outermost. That cell is monoclinic, with β = 124.9°. In rev-vdW-DF2 it had the lowest surface energy of 43 endings of 6 low-index faces that aren't polar, each in its smallest cell, at chemical potentials midway between those of the film's equilibria with its two neighbouring solids. In rev-vdW-DF2's tests of this slab with Cl, CO and an adatom, a finer k-mesh than the energies' moved an energy of adsorption by up to 0.02 eV (1.6%), a wider cell (where the site was the same) by 0.01 eV (1.1%), and more held layers by 0.05 eV (3.6%), where the percentages are of those energies' mean size. The film is taken to be this form of the crystal, though it may grow in another, or be amorphous.", "method": "Plane-wave PAW DFT in our DFT code. rev-vdW-DF2 made the structures and vibrations, from starts that learned potentials proposed, and r²SCAN+rVV10, optB88-vdW and RPBE are single points on those structures. optB88-vdW is close kin to rev-vdW-DF2, so their agreement shows little, and RPBE has no dispersion, so it binds large fragments too weakly. A star marks what is adsorbed. Each fragment is alone in its cell on a clean face, where a film that grows is crowded and rough. Energies are electronic, with no zero-point energy unless they say so. The slab is Al60Cu55, with its lowest 80 atoms held, in a cell of 1.23 nm² by 27.5 Å, with a dipole correction. Its k-mesh is 2×2 shifted for structures and 3×3 shifted for energies, which are extrapolated from a Gaussian smearing of 0.2 eV. Each energy had a search for lower electronic states. rev-vdW-DF2's also tested for a magnet, and the other methods have spin only where it found one. Wavenumbers are with the slab held still, so by the reduced mass the stretch of a bond to one of its atoms is too low, by up to about half where that atom is much the lighter. Reactants and products are each at their lowest found, and apart, from runs that aren't among those timed here. For a metal complex that any cycle doses, a whole silane, H2, O2, O3 and N2O, that is only among the forms in which it lands from the gas. Free molecules and solids were relaxed in rev-vdW-DF2 too, in cells and meshes of their own, and each method has one cutoff for them and the slab. Atoms count as bonded within 1.22 times the sum of their covalent radii plus 0.1 Å, and hollows of different stacking aren't told apart.", "search": "The learned potential PET-MAD began 18 scans and 40 guesses with the bonds half made, and refined the lowest, which it also tried at 24 other places. Another learned potential climbed from 32 copies of the lowest tops. DFT tried 2 of the lowest paths, and a lower one may exist. Moves between sites and conformers are taken to be faster than the step. One calculator jumped between all these structures, which is the likely cause of any warning on its trajectory's energy.", "known_errors": ["Against 15 barriers of small molecules on Ru, Rh, Ir and NiAl, derived from measurements (three are those of functionals that match molecular beams, one of them RPBE), the mean absolute error was 0.41 eV (46% of the mean size) in rev-vdW-DF2, 0.50 (55%) in r²SCAN+rVV10, 0.35 (39%) in optB88-vdW and 0.16 (18%) in RPBE. On average rev-vdW-DF2 put the 7 from the gas 0.56 eV (77%) too low, the 5 splittings on the surface 0.29 eV (31%) too low and the 3 recombinations 0.28 eV (22%) too high. In rev-vdW-DF2, 29 differences between them of over 0.2 eV (0.87 on average) were 58% off, and 86% had the right sign. So rev-vdW-DF2 missed our pass mark (0.2 eV and 25%, with differences under 50% off and 85% right in sign). RPBE met it. Trends between faces are barely tested. No measured case had a halogen, a precursor or a large ligand, or was on Mo or a silicide.", "In all 26 whole reactions that were checked against tabulated enthalpies (of metal halides, carbonyls and RuO₄), all four methods put the way from the gaseous precursor to the film too far uphill, by a mean 1.6 to 1.9 eV a molecule (47% to 57% of the mean size). Their spread doesn't show this error, and how it's shared among the steps is unknown.", "A random 162 steps were searched again on PET-MAD alone, about three times as hard and from another seed. In rev-vdW-DF2 its top was over 0.1 eV lower (about 14% of a typical barrier) in 24, and that much higher in 11. Only 10 of the lower ones were converged saddles that lead to the products, and those were at most 0.5 eV lower.", "As a test of the program alone, VASP made r²SCAN+rVV10 single points on the same structures for 1099 steps of smaller fragments without spin. Its barriers differed from our DFT code's by a mean 0.004 eV (0.6% of their mean size), and by at most 0.03."], "outcome": "The top is a saddle that was converged on DFT's forces, with a negative curvature along its mode. DFT relaxations from its two sides gave the structures before and after it. Those could stop at 0.05 eV/Å, so either may be a shelf and no true minimum.", "top_above_the_reactants_eV": {"rev-vdW-DF2": 0.41, "r²SCAN+rVV10": 0.61, "optB88-vdW": 0.36, "RPBE": 0.45, "range": "0.25 eV, 55% of their mean size (0.25 eV without RPBE)"}, "top_above_the_free_molecule_eV": {"rev-vdW-DF2": -2.89, "r²SCAN+rVV10": -3.03, "optB88-vdW": -2.97, "RPBE": -2.13, "range": "0.90 eV, 33% of their mean size (0.14 eV without RPBE)", "signs": "agree"}, "reaction_energy_eV": {"rev-vdW-DF2": 0.29, "r²SCAN+rVV10": 0.51, "optB88-vdW": 0.23, "RPBE": 0.33, "range": "0.28 eV, 82% of their mean size (0.28 eV without RPBE)", "signs": "agree"}, "rates": {"about": "By transition-state theory, at kT/h over the highest in free energy of the top and the two sides, with no tunnelling, diffusion or count of equivalent paths. Where two fragments meet, a constant is per site, and is to be multiplied by both coverages. The adsorbate's atoms vibrate harmonically on a rigid slab, with imaginary modes and those under 50 cm⁻¹ raised to that, which understates the entropy of what is loosely bound.", "°C": [200, 300, 400], "forward": {"rev-vdW-DF2_zero_point_change_to_the_top_eV": -0.01, "rev-vdW-DF2_prefactor_over_the_top_at_300_°C_per_s": "1.4e+12", "log10_rate_constant_per_s": {"rev-vdW-DF2": [7.8, 8.6, 9.1], "r²SCAN+rVV10": [5.7, 6.8, 7.6], "optB88-vdW": [8.4, 9.1, 9.5], "RPBE": [7.4, 8.2, 8.8], "range": [2.7, 2.3, 1.9], "range_without_RPBE": [2.7, 2.3, 1.9]}}, "backward": {"rev-vdW-DF2_zero_point_change_to_the_top_eV": 0.0, "rev-vdW-DF2_prefactor_over_the_top_at_300_°C_per_s": "1.3e+12", "log10_rate_constant_per_s": {"rev-vdW-DF2": [10.9, 11.1, 11.3], "r²SCAN+rVV10": [11.1, 11.3, 11.4], "optB88-vdW": [10.8, 11.1, 11.2], "RPBE": [10.9, 11.1, 11.3], "range": [0.3, 0.2, 0.2], "range_without_RPBE": [0.3, 0.2, 0.2]}}, "from_the_gas": {"about": "Of an ideal gas that is trapped at every collision, and then either leaves or takes this step, on 15 sites a nm².", "collisions_per_site_and_s_at_10_Pa": [5900.0, 5300.0, 4900.0], "log10_chance_per_collision": {"rev-vdW-DF2": [0.0, 0.0, 0.0], "r²SCAN+rVV10": [0.0, 0.0, 0.0], "optB88-vdW": [0.0, 0.0, 0.0], "RPBE": [0.0, 0.0, 0.0], "range": [0.0, 0.0, 0.0], "range_without_RPBE": [0.0, 0.0, 0.0]}}}, "in_rev-vdW-DF2": {"apart": {"CuI*": "Cu to 3 Al and 2 Cu; I to 1 Al", "Cu*": "Cu to 3 Al and 2 Cu", "I*": "I to 2 Al"}, "along_the_path": {"before": {"eV_against_the_top_on_the_structures_mesh": -0.24, "parting_Cu1–I2_Å": 2.56, "bonded": "Cu to 3 Al and 2 Cu; I to 1 Al"}, "top": {"eV_against_the_top_on_the_structures_mesh": 0.0, "parting_Cu1–I2_Å": 4.05, "bonded": "Cu to 3 Al and 2 Cu; I to 1 Al"}, "after": {"eV_against_the_top_on_the_structures_mesh": -0.09, "parting_Cu1–I2_Å": 5.3, "bonded": "Cu to 3 Al and 2 Cu; I to 2 Al"}}, "at_the_top": {"bonds_to_the_slab_Å": {"Cu1–Al(s)": [2.46, 2.47, 2.48], "Cu1–Cu(s)": [2.47, 2.55], "I2–Al(s)": [2.66]}, "bader_charge_e": -1.41, "bader_charges_e": {"Cu1": -0.73, "I2": -0.69}, "work_function_eV": {"clean": 4.09, "with_it": 4.54}, "d_band_centre_of_the_bonded_atoms_when_clean_eV": -3.59, "largest_move_of_a_slab_atom_Å": 0.39, "wavenumbers_cm-1": "7 29 109 124 126 143", "structure_Å": "Cu1 0.00 0.00 1.15; I2 3.69 -0.96 2.52; Cu(s) -0.04 -0.15 -1.32; Al(s) 1.16 1.89 0.07; Cu(s) -1.13 -1.99 0.01; Al(s) -2.22 0.30 0.11; Al(s) 1.46 -1.77 0.19; Al(s) 4.62 -0.21 0.15"}}, "doubts": ["Some of these results are doubtful; see the notes after them."], "notes_on_the_results": {"doubts": ["On a rigid slab the saddle has no imaginary mode, so its lowest one is left out of the rates."]}, "run_times": ["a search for a fragment's poses with the learned potential PET-MAD (117 atoms): 278 s on 16 vCPUs (AMD EPYC).", "a search for a step's saddles with the learned potential PET-MAD (117 atoms): 1,368 s on 16 vCPUs (Intel Xeon).", "rev-vdW-DF2 search for a saddle and its ends in our DFT code, with the learned potential PET-MAD choosing the steps (117 atoms): 806 s on 16 vCPUs (AMD EPYC).", "rev-vdW-DF2 relaxation of a slab in our DFT code (115 atoms): 109 s on 16 vCPUs (Intel Xeon).", "rev-vdW-DF2 single point on a slab in our DFT code, with a search for lower electronic states, 3 runs (115 to 117 atoms): 61 to 696 s each on 16 vCPUs (AMD EPYC, Intel Xeon).", "r²SCAN+rVV10 single point on a slab in our DFT code, with a search for lower electronic states, 2 runs (115 to 117 atoms): 171 to 837 s each on 16 vCPUs (AMD EPYC, Intel Xeon).", "optB88-vdW single point on a slab in our DFT code, with a search for lower electronic states, 2 runs (115 to 117 atoms): 140 to 266 s each on 16 vCPUs (Intel Xeon).", "RPBE single point on a slab in our DFT code, with a search for lower electronic states, 2 runs (115 to 117 atoms): 43 to 69 s each on 16 vCPUs (AMD EPYC).", "searches for saddles and their ends with a learned potential, and not DFT (117 atoms): 16 s on one shared H100.", "rev-vdW-DF2 force constants of an adsorbate by finite differences in our DFT code (117 atoms): 221 s on 16 vCPUs (AMD EPYC)."]}